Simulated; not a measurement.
{"formula": "Fe2Ir3Zn", "space_group": "P4/mmm", "property": "magnetic moments under pressure", "method": {"name": "r²SCAN, from cells of slightly less and more volume with the shape and atoms relaxed, at 0 K", "program": "dft", "known_error": "In our tests of r²SCAN on three strongly magnetic metals, the net moment's fall with pressure was within 12% of the measured one in two of them, but three times too small in YFe₂, and in 29 crystals whose d ln m/d ln V was 1 or more, another meta-GGA found no magnetic order in half, and typically differed by a factor of two in the rest."}, "notes": ["The values leave out spin–orbit coupling.", "The remaining notes are on the crystal's structure and ground state.", "r²SCAN puts the magnetic metals Cr, Fe and Co too low in energy beside many of their compounds, so one that has been made can seem unstable, most of all where that element is among its competing phases.", "The magnetic orders were compared without spin–orbit coupling, which is strong on Ir, and can change which is lowest.", "r²SCAN can give a metal moments that are too large, or that the real one lacks, and can choose the wrong order."], "caution": "The crystal's structure or ground state is in some doubt; see the notes after the results.", "structure": {"cell": {"a": 3.015, "c": 8.966}, "sites": [["Fe", "2g", 0, 0, 0.17], ["Ir", "1c", 0.5, 0.5, 0], ["Ir", "2h", 0.5, 0.5, 0.3292], ["Zn", "1b", 0, 0, 0.5]], "relaxed_in": "r²SCAN", "starting_structure": "a calculated one from the Alexandria database"}, "values": {"log_moment_slope_with_log_volume": 0.38, "hydrostatic_bulk_modulus_GPa": 242}, "ground_state": {"method": "r²SCAN", "program": "dft", "energy_above_hull_meV_per_atom": 20, "magnetic_order": "ferromagnetic"}, "notes_on_the_results": {"notes": ["With 2% less and more volume (steps of 0.02 in ln V), and the shape and atoms relaxed, in the same magnetic order, the pressure changes by +5.08 and −4.61 GPa, which is a bulk modulus of 242 GPa. Each 1% of volume changes a by 0.32% and c by 0.36%.", "The integral of the spin density's size, which is 1.61 μB per atom, changes by −0.77% when squeezed and by +0.75% when stretched, so d ln m/d ln V is 0.38. The net moment changes by −0.048 and +0.045 μB per formula unit.", "The remaining notes are on the crystal's structure and ground state.", "The crystal's relaxation moved far from the starting structure."]}, "run_times": {"this_property": ["r²SCAN relaxation in a fixed cell, 7 runs (6 atoms, 1,024 k-points, spin-polarised): from 9 s (3 steps) to 15 s (2 steps) on 16 vCPUs, summing to 90 s."]}}